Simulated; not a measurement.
{"formula": "CsMnScSe3", "space_group": "Cmcm", "property": "Bader charges", "method": {"name": "r²SCAN+rVV10, with Bader's analysis of the density", "program": "our DFT code", "known_error": "In our tests on over 100 crystals, our DFT code's and VASP's mean charges of an element differed by 0.01 e in the median, and by about 0.3 e at most, in perchlorates, where our DFT code's match a calculation with all the electrons."}, "notes": ["A Bader charge is not an oxidation state: in a salt it's usually smaller, and in an alloy it also counts how the atoms share the space.", "Our own script averages the atoms' charges, and gives any maximum of the density on a bond between two like atoms of a non-metal or metalloid to those atoms.", "The remaining notes are on the crystal's structure and ground state.", "Without a U, the gap in r²SCAN+rVV10 of a compound with moments on an open d shell can be several times too narrow.", "r²SCAN+rVV10 can choose the wrong magnetic order, or give one to a crystal that really has none."], "structure": {"cell": {"a": 4.002, "b": 15.861, "c": 10.575}, "sites": [["Cs", "4c", 0, 0.2581, 0.25], ["Mn", "4c", 0, 0.5398, 0.25], ["Sc", "4a", 0, 0, 0], ["Se", "4c", 0, 0.9457, 0.25], ["Se", "8f", 0, 0.3855, 0.5465]], "relaxed_in": "r²SCAN+rVV10", "starting_structure": "a calculated one, made by putting other elements into a structure from the Materials Project or the Crystallography Open Database and relaxing it with the learned potential PET-OMat"}, "values": {"mean_charges_e": {"Cs": 0.8, "Mn": 1.02, "Sc": 1.8, "Se": -1.21}, "mean_basin_volumes_Å3": {"Cs": 36.7, "Mn": 13.7, "Sc": 11.0, "Se": 35.5}}, "ground_state": {"method": "r²SCAN+rVV10", "program": "our DFT code", "energy_above_hull_meV_per_atom": 10, "magnetic_order": "antiferromagnetic"}, "run_times": {"this_property": ["Our DFT code, r²SCAN+rVV10 single point with Bader charges (24 atoms, 60 k-points, spin-polarised): 87 s on 16 vCPUs (Intel Xeon)."]}}